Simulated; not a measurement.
{"material": "amorphous SrO on 4H-SiC", "family": "amorphous insulators on GaN and silicon carbide", "design": {"channel": "4H-SiC", "host": "Sr", "guest": null, "share": 0.1, "nitrogen": 0}, "what": "one cell of amorphous SrO", "formula": "Sr50O50", "method": "Quenched from the melt with the learned potential PET-MAD, which also gave the vibrations, and relaxed with its cell in r²SCAN (our DFT code). The gap with vibrations is from one snapshot, so its difference from the gap at rest is noisy. A gap is at Γ. It passes over one filled level for every 20 anions, and up to as many empty ones that are spread over fewer than ten atoms. The optical permittivity is from r²SCAN in VASP.", "check_against_measurements": {"summary": "Barriers for holes were compared with 18 photoemission values from three groups, mostly of simple oxides on GaN. A change of insulator within one group's values was 0.63 eV off, against 1.03 eV for predicting no change, but among the metal oxides alone it was hardly better than predicting no change. Barriers for electrons failed the same check (1.6 eV off, no better than no change), and oxynitrides, the interface's own dipole and the other properties are unchecked.", "properties": {"barrier for holes": {"bar": "missed, with an error in a change of 0.63 eV, where 0.5 was allowed and predicting no change gives 1.03", "least_change_taken_as_resolved": "0.65 eV"}}, "failed": {"barrier for electrons": "an error in a change of 1.63 eV, against a bar of 0.50 and 1.60 for predicting no change"}}, "caveats": ["The hybrid's gaps of these glasses can miss those of real films by about 2 eV either way. Silica's is 9.9 eV against a measured 8.9 (Afanas'ev and Stesmans, 2000), and MgO's barriers on GaN are 2.3 eV for holes and 0.1 for electrons, against a measured 1.2 and 2.8 (Supardan and colleagues, 2019)."], "caution": "Some of these results are doubtful; see the notes after them.", "quench_ps": 13.8, "partly_crystallised": false, "gap_ev": {"r2scan": 2.158, "hse06": 3.063, "dielectric_dependent_pbe0": 4.284, "dielectric_dependent_pbe0_with_vibrations": 4.164}, "cations": {"Sr": {"anions_around": 4.96, "median_bond_angstrom": 2.504}}, "largest_force_left_ev_angstrom": 0.05, "structure_from_learned_potential": {"lattice_angstrom": [[12.886, 0.0, 0.0], [0.0, 12.886, 0.0], [0.0, 0.0, 12.886]], "sites_fractional": [["Sr", 0.5652, 0.4652, 0.4449], ["Sr", 0.4785, 0.5805, 0.8185], ["Sr", 0.5844, 0.415, 0.1203], ["O", 0.824, 0.9333, 0.4415], ["Sr", 0.0315, 0.2629, 0.3237], ["O", 0.4318, 0.5969, 0.41], ["Sr", 0.68, 0.229, 0.5578], ["Sr", 0.4323, 0.1402, 0.5614], ["O", 0.0507, 0.9537, 0.6135], ["Sr", 0.6868, 0.6229, 0.0169], ["Sr", 0.6938, 0.1238, 0.7916], ["O", 0.0327, 0.0359, 0.9495], ["O", 0.7682, 0.3774, 0.6283], ["O", 0.783, 0.7383, 0.2713], ["O", 0.436, 0.0646, 0.2589], ["Sr", 0.6887, 0.9554, 0.5733], ["O", 0.454, 0.3165, 0.1974], ["Sr", 0.7983, 0.2801, 0.1881], ["Sr", 0.7256, 0.7867, 0.8088], ["O", 0.7755, 0.4337, 0.0695], ["Sr", 0.7692, 0.5477, 0.2614], ["Sr", 0.0035, 0.8401, 0.9656], ["O", 0.4268, 0.8005, 0.2507], ["O", 0.0783, 0.7226, 0.8204], ["O", 0.7263, 0.567, 0.4437], ["O", 0.7111, 0.584, 0.8402], ["O", 0.4694, 0.301, 0.4688], ["Sr", 0.1006, 0.965, 0.1898], ["O", 0.9195, 0.4224, 0.2777], ["Sr", 0.5717, 0.7046, 0.3201], ["Sr", 0.2129, 0.0364, 0.9525], ["Sr", 0.4707, 0.883, 0.8437], ["O", 0.2057, 0.3027, 0.2794], ["Sr", 1.0, 0.2598, 0.9187], ["O", 0.0859, 0.063, 0.3567], ["O", 0.4187, 0.7408, 0.7405], ["Sr", 0.4447, 0.3661, 0.662], ["O", 0.0702, 0.1892, 0.7546], ["Sr", 0.1701, 0.2596, 0.1027], ["Sr", 0.3647, 0.931, 0.1349], ["O", 0.5897, 0.8134, 0.4777], ["O", 0.8064, 0.1093, 0.6449], ["O", 0.5404, 0.5296, 0.632], ["Sr", 0.9704, 0.7957, 0.6893], ["Sr", 0.7834, 0.935, 0.2645], ["O", 0.2944, 0.2255, 0.9529], ["Sr", 0.6341, 0.9646, 0.019], ["Sr", 0.7742, 0.7492, 0.4648], ["Sr", 0.4515, 0.665, 0.0884], ["O", 0.3139, 0.6477, 0.9558], ["Sr", 0.7674, 0.4032, 0.873], ["Sr", 0.3435, 0.4227, 0.2986], ["O", 0.5544, 0.21, 0.7053], ["Sr", 0.2685, 0.132, 0.3303], ["O", 0.9413, 0.4103, 0.8254], ["O", 0.3014, 0.5713, 0.185], ["Sr", 0.1989, 0.0662, 0.6687], ["Sr", 0.2963, 0.6905, 0.3225], ["O", 0.2397, 0.0842, 0.1434], ["O", 0.978, 0.2407, 0.1244], ["O", 0.2015, 0.8632, 0.035], ["O", 0.5145, 0.5156, 0.9917], ["Sr", 0.8902, 0.0817, 0.0548], ["Sr", 0.1868, 0.6817, 0.0848], ["O", 0.9995, 0.6401, 0.0658], ["O", 0.8308, 0.186, 0.8982], ["Sr", 0.1475, 0.916, 0.4508], ["Sr", 0.4741, 0.6921, 0.5733], ["Sr", 0.9378, 0.0655, 0.4994], ["Sr", 0.9444, 0.0434, 0.7808], ["Sr", 0.4104, 0.1693, 0.0995], ["Sr", 0.9728, 0.4526, 0.1062], ["Sr", 0.4167, 0.1412, 0.8298], ["Sr", 0.8362, 0.4046, 0.4459], ["O", 0.4661, 0.0227, 0.9924], ["O", 0.5891, 0.7848, 0.9864], ["O", 0.6314, 0.9529, 0.7952], ["Sr", 0.0393, 0.5553, 0.8858], ["Sr", 0.5567, 0.2019, 0.3231], ["O", 0.1354, 0.7998, 0.2926], ["O", 0.6929, 0.3388, 0.336], ["Sr", 0.3235, 0.4601, 0.9856], ["O", 0.1269, 0.4112, 0.9855], ["O", 0.3164, 0.2129, 0.6885], ["O", 0.9388, 0.2554, 0.4835], ["O", 0.7251, 0.0846, 0.154], ["Sr", 0.9269, 0.2866, 0.668], ["Sr", 0.9621, 0.7417, 0.2212], ["O", 0.9278, 0.9076, 0.1432], ["O", 0.7987, 0.7376, 0.6455], ["O", 0.5866, 0.0762, 0.4731], ["Sr", 0.2136, 0.3152, 0.8009], ["O", 0.3072, 0.01, 0.4836], ["O", 0.6013, 0.5798, 0.1909], ["Sr", 0.4683, 0.9426, 0.3945], ["Sr", 0.2539, 0.7728, 0.8316], ["Sr", 0.7249, 0.5565, 0.6526], ["O", 0.8831, 0.8746, 0.8337], ["O", 0.3498, 0.4403, 0.8017], ["O", 0.3072, 0.9811, 0.7986]]}, "structure_after_r2scan": {"lattice_angstrom": [[13.162, -0.054, 0.065], [-0.054, 12.622, -0.136], [0.065, -0.136, 12.945]], "sites_fractional": [["Sr", 0.5631, 0.461, 0.4407], ["Sr", 0.4778, 0.5835, 0.8198], ["Sr", 0.5837, 0.408, 0.1154], ["O", 0.8251, 0.9342, 0.431], ["Sr", 0.0327, 0.2683, 0.324], ["O", 0.4263, 0.5926, 0.4061], ["Sr", 0.6718, 0.2307, 0.5657], ["Sr", 0.4361, 0.1299, 0.5689], ["O", 0.0477, 0.9518, 0.6122], ["Sr", 0.6815, 0.6237, 0.018], ["Sr", 0.699, 0.1226, 0.7944], ["O", 0.0375, 0.0429, 0.942], ["O", 0.7697, 0.3788, 0.6313], ["O", 0.7863, 0.7325, 0.2648], ["O", 0.4321, 0.0647, 0.2636], ["Sr", 0.6951, 0.9542, 0.561], ["O", 0.4605, 0.3181, 0.2122], ["Sr", 0.7994, 0.276, 0.1858], ["Sr", 0.7285, 0.7922, 0.8116], ["O", 0.7745, 0.4339, 0.0693], ["Sr", 0.7632, 0.5399, 0.258], ["Sr", 0.009, 0.84, 0.9612], ["O", 0.4241, 0.7987, 0.2522], ["O", 0.0826, 0.7253, 0.8128], ["O", 0.7207, 0.5639, 0.443], ["O", 0.7096, 0.5894, 0.8399], ["O", 0.4906, 0.2922, 0.4872], ["Sr", 0.0984, 0.9682, 0.1914], ["O", 0.9185, 0.4264, 0.2769], ["Sr", 0.5655, 0.7006, 0.3181], ["Sr", 0.2148, 0.036, 0.9573], ["Sr", 0.4705, 0.8778, 0.8572], ["O", 0.2067, 0.307, 0.2807], ["Sr", 0.0048, 0.2598, 0.9148], ["O", 0.0883, 0.0675, 0.3604], ["O", 0.4226, 0.7433, 0.7371], ["Sr", 0.4492, 0.363, 0.6683], ["O", 0.0721, 0.1926, 0.7466], ["Sr", 0.1668, 0.2636, 0.1043], ["Sr", 0.3579, 0.9306, 0.14], ["O", 0.5907, 0.8103, 0.4729], ["O", 0.8052, 0.1055, 0.6426], ["O", 0.5401, 0.5283, 0.6308], ["Sr", 0.9675, 0.7929, 0.688], ["Sr", 0.7854, 0.9323, 0.2556], ["O", 0.2968, 0.2334, 0.9578], ["Sr", 0.622, 0.969, 0.0277], ["Sr", 0.7728, 0.746, 0.4575], ["Sr", 0.4507, 0.6628, 0.0888], ["O", 0.3205, 0.6564, 0.9527], ["Sr", 0.7747, 0.4063, 0.8703], ["Sr", 0.3432, 0.4309, 0.295], ["O", 0.5546, 0.2028, 0.7145], ["Sr", 0.267, 0.1354, 0.3356], ["O", 0.945, 0.4138, 0.8248], ["O", 0.3012, 0.5728, 0.1798], ["Sr", 0.2007, 0.0612, 0.6711], ["Sr", 0.2927, 0.6921, 0.3214], ["O", 0.2377, 0.0884, 0.1486], ["O", 0.9783, 0.2404, 0.1226], ["O", 0.1939, 0.8668, 0.0421], ["O", 0.5106, 0.5077, 0.9889], ["Sr", 0.89, 0.0778, 0.0439], ["Sr", 0.189, 0.682, 0.08], ["O", 0.0058, 0.642, 0.0587], ["O", 0.8371, 0.1923, 0.8912], ["Sr", 0.1449, 0.9169, 0.4496], ["Sr", 0.4753, 0.6902, 0.5711], ["Sr", 0.9387, 0.066, 0.4976], ["Sr", 0.948, 0.0446, 0.7746], ["Sr", 0.4021, 0.1739, 0.109], ["Sr", 0.969, 0.4532, 0.1028], ["Sr", 0.4166, 0.1388, 0.8367], ["Sr", 0.8308, 0.4027, 0.4442], ["O", 0.4527, 0.0238, 0.0004], ["O", 0.5796, 0.7823, 0.9952], ["O", 0.6321, 0.9575, 0.8334], ["Sr", 0.0478, 0.5555, 0.8827], ["Sr", 0.5594, 0.1985, 0.3275], ["O", 0.1344, 0.7989, 0.2927], ["O", 0.6945, 0.3385, 0.3306], ["Sr", 0.3229, 0.4594, 0.9812], ["O", 0.1267, 0.4124, 0.984], ["O", 0.3211, 0.2077, 0.6933], ["O", 0.9397, 0.259, 0.4817], ["O", 0.7296, 0.0851, 0.1489], ["Sr", 0.9258, 0.2887, 0.6672], ["Sr", 0.9637, 0.7396, 0.2164], ["O", 0.9311, 0.9079, 0.1387], ["O", 0.7931, 0.747, 0.6408], ["O", 0.5867, 0.0708, 0.4736], ["Sr", 0.2163, 0.3144, 0.7998], ["O", 0.3056, 0.0068, 0.4851], ["O", 0.5984, 0.5754, 0.188], ["Sr", 0.4656, 0.9398, 0.3947], ["Sr", 0.2571, 0.7727, 0.822], ["Sr", 0.719, 0.56, 0.6514], ["O", 0.8865, 0.8757, 0.834], ["O", 0.3462, 0.446, 0.7984], ["O", 0.3066, 0.9763, 0.8031]]}, "notes_on_the_results": {"known_limit": "Against 12 measured cases on GaN and SiC, ten of this method's conduction edges were within about 0.8 eV, as often high as low. MgO's was about 3 eV too low, and that of an oxide of Al and Ti 1.5 eV too high. So a change in the barrier for electrons between insulators was no better than predicting none. "}, "run_times": ["r²SCAN and HSE06 on the channel's crystal in our DFT code (8 atoms): 8 s on 16 vCPUs (Intel Xeon).", "melt, quench and vibrations of the glass with PET-MAD, 6 runs (100 atoms): 852 to 1,405 s each on 4 vCPUs (AMD EPYC, Intel Xeon).", "r²SCAN relaxation of the glass in our DFT code, 6 runs (100 atoms): 129 to 1,080 s each on 16 vCPUs (AMD EPYC, Intel Xeon).", "levels of the glass in our DFT code, once with HSE06 and twice with dielectric-dependent PBE0, 6 runs (100 atoms): 289 to 394 s each on 16 vCPUs (AMD EPYC, Intel Xeon).", "melt and quench of the insulator on the channel with PET-MAD, 10 runs (274 atoms): 671 to 1,560 s each on 16 vCPUs (AMD EPYC, Intel Xeon).", "r²SCAN relaxation of the stack in our DFT code, 10 runs (370 atoms): 240 to 787 s each on 16 vCPUs (AMD EPYC, Intel Xeon)."]}